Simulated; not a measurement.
{"formula": "CsKSiOS2", "space_group": "P-1", "property": "relaxed structure and formation energy", "method": {"name": "r²SCAN+rVV10", "program": "dft"}, "notes": ["The hull is built from a list of measured and predicted phases of these elements, in the same method. Most of those were relaxed by a learned potential and then loosely by DFT, which in a few left the potential's cell as it was.", "A label such as S1 counts that element's sites, in the structure's order.", "Our list of phases has no other structure of this formula, so none was compared.", "The gap in r²SCAN+rVV10 is typically 20 to 30% too narrow, by our tests."], "caution": "Some of these results are doubtful; see the notes after them.", "values": {"formation_energy_eV_per_atom": -1.797, "energy_above_hull_meV_per_atom": 32, "cohesive_energy_eV_per_atom": 4.38, "band_gap_eV": 3.87, "gap_is_direct": false, "least_direct_gap_eV": 4.09, "density_g_per_cm3": 2.94, "volume_Å3_per_atom": 26.38, "magnetic_order": "none", "dimensions_of_bonding": 3, "is_polar": false, "nearest_neighbours_Å": {"Si–O": 1.71, "Si–S": 2.07, "K–O": 2.65, "Cs–O": 3.18}, "neighbours": {"Cs": "1 O at 3.18 Å, 7 S at 3.50 to 3.90 Å, 1 Si at 3.84 Å and 2 K at 3.87 and 3.97 Å [1 more S at 4.68 Å]", "K": "1 O at 2.65 Å and 4 S at 3.12 to 3.32 Å [1 more S at 3.88 Å]", "Si": "2 O at 1.71 Å (88° apart) and 2 S at 2.07 Å [SiO₂S₂, with angles of 88 to 118°]", "O": "2 Si at 1.71 Å (92° apart), 1 K at 2.65 Å and 1 Cs at 3.18 Å", "S1": "1 Si at 2.07 Å, 2 K at 3.23 and 3.32 Å and 4 Cs at 3.58 to 3.90 Å", "S2": "1 Si at 2.07 Å, 2 K at 3.12 and 3.17 Å and 3 Cs (1 at 3.50, 1 at 3.57 and 1 at 3.62 Å)"}, "shortest_distances_of_other_pairs_Å": {"Si–Si": 2.46, "K–Si": 3.69, "K–K": 3.72}, "lowest_mixture_of_other_formulas": [{"formula": "K6Si2OS6", "space_group": "P2_1/c", "share_of_atoms": 0.417, "formation_energy_eV_per_atom": -1.563, "structure_is_from": "the Materials Project"}, {"formula": "Cs2Si2O3S2", "space_group": "Cmc2_1", "share_of_atoms": 0.375, "formation_energy_eV_per_atom": -2.256, "structure_is_from": "our own calculations"}, {"formula": "Cs6Si2OS6", "space_group": "P2_1/c", "share_of_atoms": 0.208, "formation_energy_eV_per_atom": -1.594, "structure_is_by_analogy": true}], "energy_above_that_mixture_meV_per_atom": 32}, "structure": {"cell": {"a": 7.028, "b": 6.656, "c": 7.289, "alpha": 78.65, "beta": 75.6, "gamma": 75.59}, "sites": [["Cs", "2i", 0.1088, 0.1972, 0.1744], ["K", "2i", 0.347, 0.5951, 0.3136], ["Si", "2i", 0.3722, 0.02, 0.6483], ["O", "2i", 0.398, 0.9181, 0.4441], ["S", "2i", 0.1451, 0.2863, 0.6682], ["S", "2i", 0.3742, 0.7899, 0.8842]], "relaxed_in": "r²SCAN+rVV10", "before_relaxation": {"source": "a calculated one from the Open Quantum Materials Database", "space_group": "P-1", "cell": {"a": 6.83, "b": 7.512, "c": 8.112, "alpha": 71.22, "beta": 66.58, "gamma": 64.11}, "sites": [["Cs", "2i", 0.0668, 0.1849, 0.1824], ["K", "2i", 0.3297, 0.5681, 0.2893], ["Si", "2i", 0.3988, 0.0444, 0.6534], ["O", "2i", 0.33, 0.9912, 0.4964], ["S", "2i", 0.2184, 0.3401, 0.6984], ["S", "2i", 0.3966, 0.8246, 0.8888]]}}, "notes_on_the_results": {"notes": ["DFT reaches this structure both by itself and after a learned potential has taken the relaxation's first steps. No distortion of lower symmetry was looked for, except any that an order of spins or orbitals brings, so the crystal may be unstable against one.", "The crystal's relaxation moved far from the starting structure.", "Through its 2 O and 2 S, Si shares an edge with 1 Si. That count leaves out Cs and K.", "The formation energy is relative to bcc Cs, bcc K, diamond Si, O₂ molecules and orthorhombic S₈.", "No moments survive from a start with parallel spins.", "The band gap is indirect, from the zone-boundary point k = (0, 0.5, 0) to Γ. The least direct gap lies at Γ. Here k is in the reciprocal axes of the conventional cell."], "on_the_method": {"known_error": "On compounds with a large volume per atom in our tests, it missed measured formation enthalpies by 0.06 eV per atom and volumes by 1.7% on average. Its competing phases and elements may have used any of our builds. Put on one zero, their energies agreed within 0.13 meV per atom in nine of ten, but about one magnetic run in fifty ended in another state."}}, "run_times": {"relaxation_and_ground_state": ["The learned potential PET-MAD, first guess at the structure, which DFT may not use (12 atoms): 15 s on 4 vCPUs (Intel Xeon).", "r²SCAN+rVV10 single point, 3 runs (12 atoms): from 7 s to 11 s (both of those: 36 k-points, spin-polarised) on 16 vCPUs, summing to 26 s.", "r²SCAN+rVV10 relaxation, 3 runs (12 atoms): from 5 s (3×3×3 k-mesh, 2 steps) to 14 s (36 k-points, 6 steps) on 16 vCPUs, summing to 25 s.", "r²SCAN+rVV10 single point with band energies, 2 runs (12 atoms, 36 k-points): 5 s (bands at 36 k-points) and 8 s (bands at 145 k-points) on 16 vCPUs (Intel Xeon).", "Together these used 18 vCPU-minutes."]}}